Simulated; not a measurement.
{"formula": "OsBrCl4", "space_group": "P-1", "property": "effective masses", "method": {"name": "r²SCAN+rVV10 without spin–orbit coupling or phonons, as the bare bands' conductivity masses, averaged over each edge's carriers at 300 K", "program": "The DFT code and BoltzTraP2 26.3.1"}, "notes": ["A carrier's mass is the harmonic mean over directions.", "The distance to the next band is the least at one k-point, among the states within 0.1 eV of the edge.", "Spin–orbit coupling on its heavy atoms can change the masses markedly.", "The moments are held in their order, which a real crystal may have lost at 300 K. Another order, even of nearly the same energy, can halve or double a heavy mass.", "The remaining notes are on the crystal's structure and ground state.", "Without a U, the gap in r²SCAN+rVV10 of a compound with moments on an open d shell can be several times too narrow.", "With spin–orbit coupling a gap in r²SCAN+rVV10 is usually too narrow, so it needn't be nearer the real one than the gap without.", "The magnetic orders were compared without spin–orbit coupling, which is strong on Os, and can change which is lowest.", "r²SCAN+rVV10 can choose the wrong magnetic order, or give one to a crystal that really has none."], "caution": "Some of these results are doubtful; see the notes after them.", "values": {"electron_mass_mₑ": 19, "electron_masses_by_direction_mₑ": {"at 16° from [10−1]": 11, "at 18° from the normal to the ac plane": 25, "at 22° from [1−10]": 32}, "electron_density_of_states_mass_mₑ": 11, "effective_density_of_conduction_states_at_300_K_per_cm3": 9.1e+20, "distance_to_the_next_conduction_band_of_its_spin_eV": 0.01, "hole_mass_mₑ": 5.1, "hole_masses_by_direction_mₑ": {"at 11° from [1−10]": 3.0, "at 14° from [10−1]": 6.9, "at 17° from [111]": 8.6}, "hole_density_of_states_mass_mₑ": 7.4, "effective_density_of_valence_states_at_300_K_per_cm3": 5e+20, "distance_to_the_next_valence_band_of_its_spin_eV": 0.0}, "structure": {"cell": {"a": 6.03, "b": 6.684, "c": 8.996, "alpha": 108.97, "beta": 90.04, "gamma": 116.85}, "sites": [["Os", "2i", 0.0987, 0.2068, 0.2103], ["Br", "2i", 0.0858, 0.8108, 0.5588], ["Cl", "2i", 0.1169, 0.6185, 0.852], ["Cl", "2i", 0.2493, 0.1824, 0.9542], ["Cl", "2i", 0.3051, 0.0091, 0.2482], ["Cl", "2i", 0.4415, 0.5659, 0.3294]], "relaxed_in": "r²SCAN+rVV10", "starting_structure": "a calculated one from the Open Quantum Materials Database"}, "ground_state": {"method": "r²SCAN+rVV10", "program": "dft", "energy_above_hull_meV_per_atom": 0, "magnetic_order": "antiferromagnetic"}, "notes_on_the_results": {"notes": ["HSE06 puts a band edge in another valley, so the masses may differ from these.", "The gap of these bands, 0.81 eV, is well under HSE06's, 1.68, so their edges may be other states than the real ones, or have other shapes.", "The magnetic cell is twice as large as the crystal's primitive cell. That folds the bands, so the next band can be the same one, brought from another wavevector."], "on_the_method": {"known_error": "We have no test on magnets or on crystals of molecules or on bands as narrow as its electrons' and holes', whose masses depend strongly on the functional, and whose real carriers often hop as small polarons."}}, "run_times": {"this_property": ["r²SCAN+rVV10 single point with band energies, 6 runs (24 atoms, 72 k-points, spin-polarised): from 39 s (bands at 2 k-points) to 3.2 min (bands at 320 k-points) on 16 vCPUs (Intel Xeon), summing to 11 min.", "BoltzTraP2, band interpolation and Boltzmann transport (24 atoms, 24 bands, 576 irreducible k-points): 9 s on 4 vCPUs (Intel Xeon).", "Together these used 2.9 vCPU-hours."]}}